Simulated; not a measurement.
{"formula": "Hf2Pd2Cu2InAl", "space_group": "P-4m2", "property": "Bader charges", "method": {"name": "r²SCAN, with Bader's analysis of the density", "program": "our DFT code", "known_error": "In our tests on over 100 crystals, our DFT code's and VASP's mean charges of an element differed by 0.01 e in the median, and by about 0.3 e at most, in perchlorates, where our DFT code's match a calculation with all the electrons."}, "notes": ["A Bader charge is not an oxidation state: in a salt it's usually smaller, and in an alloy it also counts how the atoms share the space.", "Our own script averages the atoms' charges, and gives any maximum of the density on a bond between two like atoms of a non-metal or metalloid to those atoms.", "Electrons between the atoms, as in an electride, count as an atom's unless the density has a maximum there.", "The values leave out spin–orbit coupling."], "values": {"mean_charges_e": {"Hf": 1.63, "Pd": -1.57, "Cu": -0.7, "In": 0.06, "Al": 1.23}, "mean_basin_volumes_Å3": {"Hf": 13.6, "Pd": 21.4, "Cu": 15.7, "In": 18.1, "Al": 9.7}}, "structure": {"cell": {"a": 4.483, "c": 6.437}, "sites": [["Hf", "1a", 0, 0, 0], ["Hf", "1c", 0.5, 0.5, 0.5], ["Pd", "2g", 0, 0.5, 0.2663], ["Cu", "2g", 0, 0.5, 0.7357], ["In", "1b", 0.5, 0.5, 0], ["Al", "1d", 0, 0, 0.5]], "relaxed_in": "r²SCAN", "starting_structure": "a calculated one from the Open Quantum Materials Database"}, "ground_state": {"method": "r²SCAN", "program": "our DFT code", "energy_above_hull_meV_per_atom": 15, "magnetic_order": "none"}, "run_times": {"this_property": ["Our DFT code, r²SCAN single point with Bader charges (8 atoms, 640 k-points): 38 s on 4 vCPUs (AMD EPYC)."]}}